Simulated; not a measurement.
{"formula": "FeAsO4", "space_group": "I-4", "property": "band gap", "method": {"name": "HSE06, without phonons or spin–orbit coupling", "program": "dft", "known_error": "In our tests on 44 magnetic insulators of 3d metals, HSE06 missed the measured gap, mostly an edge of absorption, by 0.7 eV on average, and was usually too wide."}, "notes": ["Whether the gap is direct is judged in the zone of the magnetic cell, which is twice as large as the crystal's primitive cell and folds its bands.", "Excitations within a partly filled d shell can absorb light far below this gap.", "The remaining notes are on the crystal's structure and ground state.", "r²SCAN+U can choose the wrong magnetic order, or give one to a crystal that really has none."], "caution": "The crystal's structure or ground state is in some doubt; see the notes after the results.", "values": {"band_gap_eV": 4.5, "gap_type": "indirect", "least_direct_gap_eV": 4.62, "sizes_of_the_largest_moments_within_atomic_spheres_μB": {"Fe": 3.88, "O": 0.12}}, "measured": ["Measured on FeAsO4 (P21/c): ordered moment 4.01 μB (for Fe, 4.2 K, time-of-flight neutron powder diffraction)."], "structure": {"cell": {"a": 5.233, "c": 7.803}, "sites": [["Fe", "2a", 0, 0, 0], ["As", "2c", 0, 0.5, 0.25], ["O", "8g", 0.1341, 0.2696, 0.1294]], "relaxed_in": "r²SCAN+U (U = 2.5 eV on Fe)", "starting_structure": "a calculated one from the Alexandria database"}, "ground_state": {"method": "r²SCAN+U", "program": "dft", "energy_above_hull_meV_per_atom": 46, "band_gap_eV": 3.36, "magnetic_order": "antiferromagnetic"}, "notes_on_the_results": {"notes": ["The remaining notes are on the crystal's structure and ground state.", "The crystal lies 46 meV per atom above another structure of this formula, one from our own calculations in space group Pbcn.", "Another structure of this formula, a measured one (COD 1544550) in space group P2_1/c, lies 44 meV per atom below the crystal."]}, "run_times": {"this_property": ["HSE06 single point (12 atoms, 32 k-points, spin-polarised): 13 s on 16 vCPUs (AMD EPYC)."]}}